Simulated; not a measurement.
{"formula": "ThCu3Al2", "space_group": "Cmmm", "property": "relaxed structure and formation energy", "method": {"name": "r²SCAN", "program": "our DFT code", "known_error": "On alloys and other crystals with few anions or none in our tests, it missed measured formation enthalpies by 0.05 eV per atom and volumes by 1.5% on average. Its competing phases and elements may have used any of our builds. Put on one zero, their energies agreed within 0.13 meV per atom in nine of ten, but about one magnetic run in fifty ended in another state."}, "notes": ["A learned potential took the relaxation's first steps, and DFT finished it. No distortion of lower symmetry was looked for, except any that an order of spins or orbitals brings, so the crystal may be unstable against one.", "The values with spin–orbit coupling rest on a further run, with no atom moved. All the others leave it out. In our tests on ThN and ThTe, the coupling raised the formation energy by 0.01 eV per atom in our DFT code, but by 0.06 and 0.03 in VASP.", "The hull is built from a list of measured and predicted phases of these elements, in the same method. Most of those were relaxed by a learned potential and then loosely by DFT, which in a few left the potential's cell as it was.", "In our tests the cohesive energies of 22 transition metals missed by 0.4 eV per atom on average, and a compound carries its elements' errors in proportion.", "In our tests the cohesive energies of Th to Cm missed by up to 1 eV per atom.", "The states at the Fermi level are averaged over about 0.1 eV.", "A label such as Cu1 counts that element's sites, in the structure's order.", "The formation energy is relative to fcc Th, fcc Cu and fcc Al.", "Our list of phases has no other structure of this formula, so none was compared.", "Thorium has no stable isotope, so this crystal is radioactive."], "values": {"formation_energy_eV_per_atom": -0.421, "energy_above_hull_meV_per_atom": 0, "cohesive_energy_eV_per_atom": 4.56, "band_gap_eV": 0.0, "states_at_fermi_level_per_eV_per_atom": 0.34, "unenhanced_sommerfeld_coefficient_mJ_per_K2_per_mol_of_atoms": 0.81, "density_g_per_cm3": 8.05, "volume_Å3_per_atom": 16.4, "magnetic_order": "none", "formation_energy_with_spin_orbit_eV_per_atom": -0.425, "band_gap_with_spin_orbit_eV": 0.0, "states_at_fermi_level_with_spin_orbit_per_eV_per_atom": 0.35, "dimensions_of_bonding": 3, "is_polar": false, "nearest_neighbours_Å": {"Cu–Cu": 2.53, "Cu–Al": 2.59, "Th–Cu": 3.02}, "neighbours": {"Th": "10 Cu (6 at 3.02 and 4 at 3.37 Å) and 8 Al at 3.32 Å", "Cu1": "4 Cu at 2.53 Å, 4 Al at 2.60 Å and 4 Th at 3.37 Å [icosahedron]", "Cu2": "5 Cu (2 at 2.53, 1 at 2.88 and 2 at 3.09 Å), 4 Al at 2.59 Å and 3 Th at 3.02 Å", "Al": "6 Cu (4 at 2.59 and 2 at 2.60 Å), 2 Al at 2.66 Å and 4 Th at 3.32 Å [icosahedron]"}, "lowest_mixture_of_other_formulas": [{"formula": "Th2Cu5Al5", "space_group": "Pmmm", "share_of_atoms": 0.5, "formation_energy_eV_per_atom": -0.449, "structure_is_from": "Alexandria"}, {"formula": "Th2Cu7Al3", "space_group": "P2/m", "share_of_atoms": 0.5, "formation_energy_eV_per_atom": -0.359, "structure_is_by_analogy": true}], "energy_above_that_mixture_meV_per_atom": -17}, "structure": {"cell": {"a": 5.317, "b": 8.917, "c": 4.15}, "sites": [["Th", "2a", 0, 0, 0], ["Cu", "2c", 0.5, 0, 0.5], ["Cu", "4i", 0, 0.3383, 0], ["Al", "4f", 0.25, 0.25, 0.5]], "relaxed_in": "r²SCAN", "before_relaxation": {"source": "a guess, made by putting other elements into another crystal's structure, and relaxing or resizing it with learned potentials", "space_group": "Cmmm", "cell": {"a": 5.322, "b": 8.901, "c": 4.147}, "sites": [["Th", "2a", 0, 0, 0], ["Cu", "2c", 0.5, 0, 0.5], ["Cu", "4i", 0, 0.3371, 0], ["Al", "4f", 0.25, 0.25, 0.5]]}}, "notes_on_the_results": {"notes": ["The relaxed crystal is itself among the listed phases, one built by analogy with a form of CeCu₃Al₂.", "No lower state came from starting with parallel or opposed spins."]}, "run_times": {"relaxation_and_ground_state": ["The learned potential PET-MAD, first guess at the structure, which DFT may not use (6 atoms): 14 s on 4 vCPUs (AMD EPYC).", "Our DFT code, r²SCAN single point, 12 runs: from 4 s (6 atoms, 360 k-points, light settings) to 12 s (12 atoms, 180 k-points, spin-polarised, light settings) on 4 vCPUs (AMD EPYC), summing to 84 s.", "Our DFT code, r²SCAN single point, 2 runs (12 atoms, spin-polarised, light settings): 5 s (168 k-points) and 7 s (192 k-points) on 16 vCPUs (AMD EPYC).", "Our DFT code, r²SCAN relaxation (6 atoms, 360 k-points, 5 steps): 9 s on 4 vCPUs (AMD EPYC).", "Our DFT code, r²SCAN single point with band energies (6 atoms, 504 k-points, bands at 347 k-points): 4 s on 16 vCPUs (AMD EPYC).", "Our DFT code, r²SCAN single point with density of states (6 atoms, 216 k-points, 1,728-point k-mesh for the density of states): 6 s on 4 vCPUs (AMD EPYC).", "Our DFT code, r²SCAN+SOC single point with density of states (6 atoms, 216 k-points, 1,728-point k-mesh for the density of states): 21 s on 16 vCPUs (Intel Xeon).", "Together these used 17 vCPU-minutes."]}}